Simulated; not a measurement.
{"formula": "CaMg14MnO16", "space_group": "Pmmm", "property": "refractive index and optical absorption", "method": {"name": "r²SCAN+U by independent particles, moved to HSE06's gap, without excitons, local fields, phonons or spin–orbit coupling", "program": "dft", "known_error": "We have no test on magnets, and in our tests on 54 other crystals with direct gaps over 1.2 eV, it missed the refractive index measured below the gap by 3% on average."}, "notes": ["In a magnet one shift for all transitions is crude, and those within an ion's own shell, which colour many such crystals, are missing.", "The onsets share the error of HSE06's gap. In our tests on eight chalcogenides of divalent manganese, HSE06 missed the measured gap by 0.3 eV on average, and was about 1 eV too narrow in the one oxide.", "The remaining notes are on the crystal's structure and ground state.", "In our tests on oxides of divalent Mn or Ni, the gap in r²SCAN with a U was mostly too narrow, by up to 1.8 eV.", "r²SCAN+U can choose the wrong magnetic order, or give one to a crystal that really has none."], "values": {"refractive_index_at_long_wavelengths": 1.73, "electronic_permittivity": 3.01, "refractive_index_at_589_nm": 1.75, "refractive_index_at_589_nm_by_polarisation": {"along a": 1.76, "along b": 1.75, "along c": 1.75}, "birefringence_at_long_wavelengths": 0.013, "birefringence_at_589_nm": 0.014, "abbe_number": 56, "onset_of_direct_absorption_at_1_per_μm_eV": 5.16, "onset_above_band_gap_eV": 1.57, "onset_of_direct_absorption_at_10_per_μm_eV": 6.35, "direct_absorption_at_589_nm_per_μm": 0, "efficiency_of_an_ideal_solar_cell_0.5_μm_thick_by_direct_absorption_percent": 0.0}, "structure": {"cell": {"a": 4.288, "b": 8.53, "c": 8.538}, "sites": [["Ca", "1a", 0, 0, 0], ["Mg", "1e", 0, 0.5, 0], ["Mg", "1g", 0, 0.5, 0.5], ["Mg", "2o", 0.5, 0.2559, 0], ["Mg", "2p", 0.5, 0.2528, 0.5], ["Mg", "2s", 0.5, 0, 0.2541], ["Mg", "2t", 0.5, 0.5, 0.2506], ["Mg", "4u", 0, 0.2547, 0.2525], ["Mn", "1c", 0, 0, 0.5], ["O", "1b", 0.5, 0, 0], ["O", "1d", 0.5, 0, 0.5], ["O", "1f", 0.5, 0.5, 0], ["O", "1h", 0.5, 0.5, 0.5], ["O", "2m", 0, 0.2641, 0], ["O", "2n", 0, 0.2604, 0.5], ["O", "2q", 0, 0, 0.2575], ["O", "2r", 0, 0.5, 0.2512], ["O", "4v", 0.5, 0.2498, 0.2504]], "relaxed_in": "r²SCAN+U (U = 1.7 eV on Mn)", "starting_structure": "a calculated one from the Materials Project"}, "ground_state": {"method": "r²SCAN+U", "program": "dft", "energy_above_hull_meV_per_atom": 47, "magnetic_order": "antiferromagnetic"}, "notes_on_the_results": {"notes": ["Every transition is moved up by 0.80 eV, which makes the least direct gap 3.71 eV, as in HSE06. The band gap in HSE06 is 3.60 eV, and without phonons nothing is absorbed between the two. The calculated cell, of 64 atoms, is nearly 32 copies of a smaller one, whose bands it folds together, so the least direct gap here may be an indirect gap of that smaller cell.", "The transition across r²SCAN+U's least direct gap is forbidden or nearly so: its Kane energy 2|p|²/m is under 0.01 eV. The first transition at that point whose mean Kane energy is 1 eV or more lies 2.19 eV higher.", "Direct absorption that is under 1 per μm, but can still matter in a thick piece, begins at the least direct gap of 3.71 eV.", "Some polarisation reaches 1 per μm at 5.15 eV, and each has done so by 5.86 eV. But they don't all reach it at once until 6.10 eV. By axis, it is first reached at 5.86 eV along a, 5.57 eV along b and 5.15 eV along c.", "Up to 11 eV, the mean ε₂, smoothed by 0.1 eV, has a peak of 4.3 at 10.3 eV."]}, "run_times": {"this_property": ["HSE06 single point with band energies (64 atoms, 6 k-points, bands at 5 k-points, spin-polarised): 38 s on 32 vCPUs (AMD EPYC).", "r²SCAN+U single point with independent-particle optics (64 atoms, 72 k-points, 36-point k-mesh for the optics, 434 bands, k·p interpolation between the k-points, spin-polarised): 3.1 min on 16 vCPUs (AMD EPYC).", "r²SCAN+U single point with independent-particle optics (64 atoms, 72 k-points, 1 k-point for the optics, 109 empty bands, spin-polarised): 56 s on 16 vCPUs (AMD EPYC).", "Together these used 85 vCPU-minutes."]}}